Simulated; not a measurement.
{"formula": "BiSb3Te6", "space_group": "P2_1/m", "property": "point defect", "of": {"defect": "Te vacancy", "site": ["Te", "2e", 0.5726, 0.25, 0.8914]}, "method": {"name": "r²SCAN+rVV10 supercell at one k-point, searched from several starting structures in PBEsol, corrected for its size, and set against HSE06's band edges", "program": "VASP 6.6.1, with our DFT code for the band edges and the permittivity, and pydefect 0.10.1 for the correction", "known_error": "Seven anion vacancies' levels were 0.6 eV from measured ones on average; formation energies were 0.5 eV off for Schottky and Frenkel pairs, nearly all in halides, and a like calculation of neutral oxygen vacancies was 0.8 eV off."}, "notes": ["The remaining notes are on the crystal's structure and ground state.", "Without spin–orbit coupling, the gap in r²SCAN+rVV10 of a compound of Pb, Bi or Po can be far wider than the real one, as it is in PbTe and Bi₂Te₃.", "With spin–orbit coupling a gap in r²SCAN+rVV10 is usually too narrow, so it needn't be nearer the real one than the gap without."], "caution": "Some of these results are doubtful; see the notes after them.", "structure": {"cell": {"a": 12.607, "b": 4.279, "c": 13.454, "beta": 106.85}, "sites": [["Bi", "2e", 0.1698, 0.25, 0.4765], ["Sb", "2e", 0.3565, 0.25, 0.9419], ["Sb", "2e", 0.5819, 0.25, 0.6393], ["Sb", "2e", 0.9349, 0.25, 0.1613], ["Te", "2e", 0.1313, 0.25, 0.9904], ["Te", "2e", 0.2493, 0.25, 0.2864], ["Te", "2e", 0.5726, 0.25, 0.8914], ["Te", "2e", 0.6163, 0.25, 0.4386], ["Te", "2e", 0.7408, 0.25, 0.226], ["Te", "2e", 0.9927, 0.25, 0.6297]], "relaxed_in": "r²SCAN+rVV10", "starting_structure": "a calculated one from the Alexandria database"}, "values": {"host_band_gap_eV": 0.61, "stable_charges": [2, 0], "further_charges_may_be_stable": true, "transition_levels": [{"charges": "+2/0", "above_valence_band_eV": 0.31, "below_conduction_band_eV": 0.3}], "formation_energy_with_fermi_level_at_valence_band_top_eV": {"+2": 0.84, "+1": 1.2, "0": 1.47}, "formation_energy_with_fermi_level_in_mid_gap_eV": 1.46, "growth_for_these_energies": {"favours_the_defect": "most", "chemical_potentials_from_elements_at_0_K_eV": {"Te": -0.2}, "in_equilibrium_with": ["the phases into which the crystal would decompose, in its place", "solid Sb₂Te₃ from the Materials Project", "solid Sb₈Te₉"]}, "opposite_growth": {"chemical_potentials_from_elements_at_0_K_eV": {"Te": 0.0}, "in_equilibrium_with": ["the phases into which the crystal would decompose, in its place", "elemental Te"], "adds_to_formation_energy_eV": 0.2}, "capture_of_a_carrier": {"charge_before": 1, "captures": "electron", "zero_phonon_line_eV": 0.35, "relaxation_energy_eV": 0.22, "mean_phonon_energy_meV": 11, "huang_rhys_factor": 20.2, "classical_barrier_to_nonradiative_capture_eV": 0.02, "emission_peak_if_radiative_eV": null, "emission_width_at_300_K_eV": null}}, "ground_state": {"method": "r²SCAN+rVV10", "program": "our DFT code", "energy_above_hull_meV_per_atom": 38, "magnetic_order": "none"}, "notes_on_the_results": {"notes": ["Charges from +2 to 0 were calculated, in a supercell of 60 atoms whose images lie 12.6 Å apart. There, at one mean-value k-point, away from Γ, VASP relaxed nine defect structures with PBEsol, and then, with r²SCAN+rVV10, the best at each charge that the defect held. A relaxation stops, often at its first step in the second functional, once it is predicted to gain under 4 meV more in the first or 8 meV in the second, and that gain is counted. One that runs out of steps may have up to 50 meV left. The size correction (after Kumagai and Oba) uses a static permittivity taken as 32 to 85 by axis. In our DFT code's perturbation theory with r²SCAN a polar vibration is too near zero in frequency to fix the permittivity, and that vibration is taken as real and very soft. Of three sites it is on the one that is lowest at a charge of +2, by 0.01 and 0.14 eV in PBEsol. Its other charges were started only there, and on another site its levels may differ. Of the six sites that Te has, only three were calculated.", "Aligned by the mean electrostatic potential, HSE06's valence-band top lies 0.12 eV below r²SCAN+rVV10's, and its conduction-band bottom 0.08 eV above r²SCAN+rVV10's, whose gap is 0.41 eV with the supercell's settings. Spin–orbit coupling is left out, and may narrow that gap by up to about 1 eV. Unless it is said below, a deep level stays put while those edges move, so its depth changes by that edge's shift.", "The level (+2/0) takes more than one electron at once, but there the charge +1 lies 0.05 eV higher, so near that a negative U isn't shown.", "At a charge of +2, its 4 nearest Sb (at first 2.99 to 3.43 Å away) move about 0.05 Å outwards. At a charge of 0, its 4 nearest Sb (at first 2.99 to 3.43 Å away) move by up to 0.2 Å inwards.", "These energies put the crystal 34 meV per atom above its competing phases of other formulas, so it is taken as level with them, which narrows the chemical potentials' range or fixes them.", "At a charge of +1 the defect can capture an electron from the conduction-band bottom, which frees 0.35 eV. The atoms then move, by 6.9 amu^½ Å in mass-weighted distance, and give 0.22 eV to phonons, so the emission peaks at 0.13 eV. Of that relaxation, 0.04 eV is the correction for the cell's size, mostly for the ions' polarisation beyond it. The motion and its forces are only those within the cell. By the forces that set off that motion, the phonons' mean energy is 11 meV, and so the Huang–Rhys factor is 20. That makes the band 0.12 eV wide at half its height in the cold, and 0.26 eV at 300 K. The two states' parabolas cross 0.02 eV up, which is the classical barrier to capture without light. Any error in HSE06's gap passes into these energies. This capture is at the level (+1/0), 0.27 eV above the valence-band top and 0.35 eV below the conduction-band bottom. That isn't among the levels above, since the state at a charge of +1 misses being stable by 0.05 eV where it comes nearest. In that state, with one unpaired electron and 67% of the atoms' spin on three Te, three Sb and one Bi, its 4 nearest Sb (at first 2.99 to 3.43 Å away) move about 0.05 Å inwards. Stiff modes rule the phonons' mean energy, so the Huang–Rhys factor is a lower bound. By these energies so much of what the capture frees goes to phonons that it would hardly give light, so its peak and width are only for information. In our tests in GaN, this method's emission peaks were 0.15 to 0.9 eV too low.", "No run was made at a negative charge, since the search stops where PBEsol shows no level of the defect's own for more electrons, so such a state isn't ruled out.", "The remaining notes are on the crystal's structure and ground state.", "The crystal lies 38 meV per atom above another structure of this formula, one from the Materials Project in space group Cm."]}, "run_times": {"this_property": ["Our DFT code, r²SCAN single point (20 atoms, 18 k-points): 16 s on 4 vCPUs (AMD EPYC).", "Our DFT code, r²SCAN single point (20 atoms, 56 k-points): 16 s on 16 vCPUs (AMD EPYC).", "Our DFT code, r²SCAN single point with band energies, 5 runs (20 atoms, 36 k-points): from 13 s (bands at 11 k-points) to 41 s (bands at 80 k-points) on 16 vCPUs (AMD EPYC), summing to 1.9 min.", "Our DFT code, HSE06 single point with band energies (20 atoms, 18 k-points, bands at 6 k-points): 5.4 min on 32 vCPUs (AMD EPYC).", "Our DFT code, r²SCAN single point with band energies (20 atoms, 36 k-points, bands at 4 k-points): 11 s on 16 vCPUs (AMD EPYC).", "Our DFT code, r²SCAN DFPT Γ-point phonons, permittivity and Born charges with their ground state (20 atoms, 56 k-points, 336-point k-mesh for the density and further k-points of its own for the field's response): 11 min on 32 vCPUs (AMD EPYC).", "Our DFT code, r²SCAN DFPT Γ-point phonons with their ground state (20 atoms, 224 k-points): 18 min on 16 vCPUs (AMD EPYC).", "pydefect, finite-size charge corrections, 9 runs: 2 to 3 s each on 4 vCPUs (AMD EPYC), summing to 24 s.", "Its runs, timed or not, include those on the perfect crystal, and any on an element, but not those behind its hull of competing phases."]}}